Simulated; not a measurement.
{"formula": "Ce3Y5N8", "space_group": "R-3m", "property": "orbital make-up of the electronic states", "method": {"name": "r²SCAN, with Löwdin's projections of the states", "program": "our DFT code", "known_error": "In our tests on 61 crystals, our DFT code and VASP agreed within 0.05 eV on a centre and 1 point on a share nine times in ten, but another choice of orbitals often changes a share by 10 to 60% of itself, and typically moves a centre by 0.1 eV, or by 0.3 for an early metal's d and 0.7 for a metal's p."}, "notes": ["Our DFT code projects the states on free atoms' orbitals, made orthogonal by Löwdin's method, and our own script averages over energy, so counts and shares are approximate.", "A shell's centre is the mean energy of the middle 80% of its filled states, over all its element's atoms, and its marks are the means around their 10% and 90% points. Its count includes its share of the bonds, so a formally empty shell has one too.", "What a shell has below the lowest energy that is counted, as in the 2s bands of N, O and F, is left out, so its count can be short.", "Energies are from the Fermi level, and states are counted down to −12 eV. A shell may have gaps between its marks, so its centre is a mean and needn't be a level. Weight in a distant band can pull a mark far out, and the centre too.", "Densities of states are of both spins, and are converged to about 5%, except beside narrow peaks and in dips. Those at the Fermi level are averaged over about 0.1 eV, so beside a steep edge they take in its tail.", "The rest of the states lies in shells that aren't named, such as most elements' outer s, or in no orbital, as between the atoms. Most metals' empty p shells aren't projected on, so their neighbours' counts and shares take in part of that weight.", "The d shells of Ce and Y are wide enough to take in part of the neighbours' states, so their weight in the filled states and at the Fermi level can be too high.", "These states are calculated without spin–orbit coupling, which would split Ce 4f.", "The remaining notes are on the crystal's structure and ground state.", "r²SCAN leaves the 4f electron of trivalent Ce at the Fermi level, which can make an insulator a metal. A partly filled 4f shell has several states in r²SCAN, and a calculation can end in one that is up to 0.1 eV per atom above the lowest.", "r²SCAN can give a metal moments that are too large, or that the real one lacks, and can choose the wrong order."], "caution": "The crystal's structure or ground state is in some doubt; see the notes after the results.", "values": {"filled_shells": {"Ce 5d": {"electrons_per_atom": 1.7, "centre_eV": -3.23, "lower_mark_eV": -4.4, "upper_mark_eV": -1.4}, "Ce 4f": {"electrons_per_atom": 1.0, "centre_eV": -1.17, "lower_mark_eV": -3.2, "upper_mark_eV": -0.1}, "Y 4d": {"electrons_per_atom": 1.4, "centre_eV": -3.03, "lower_mark_eV": -4.3, "upper_mark_eV": -1.3}, "N 2p": {"electrons_per_atom": 4.1, "centre_eV": -3.02, "lower_mark_eV": -4.2, "upper_mark_eV": -2.2}}, "states_at_the_fermi_level_per_eV_per_atom": 0.39, "mean_states_per_eV_per_atom_in_ranges_from_the_fermi_level": {"−1.5 to 0 eV": 0.13, "−0.3 to 0 eV": 0.43, "0 to 0.3 eV": 0.41, "0 to 1.5 eV": 1.51}, "shares_at_the_fermi_level_percent": {"Ce 4f": 69, "Y 4d": 16, "Ce 5d": 10, "N 2p": 4, "the rest": 1}, "states_at_the_fermi_level_per_eV_per_atom_of_its_element": {"Ce 5d": 0.21, "Ce 4f": 1.44, "Y 4d": 0.2, "N 2p": 0.031}}, "structure": {"cell": {"a": 7.015, "c": 17.22}, "sites": [["Ce", "9d", 0.5, 0, 0.5], ["Y", "3a", 0, 0, 0], ["Y", "3b", 0, 0, 0.5], ["Y", "9e", 0.5, 0, 0], ["N", "6c", 0, 0, 0.2521], ["N", "18h", 0.1673, 0.8327, 0.0827]], "relaxed_in": "r²SCAN", "starting_structure": "a calculated one from the Alexandria database"}, "ground_state": {"method": "r²SCAN", "program": "our DFT code", "energy_above_hull_meV_per_atom": 15, "magnetic_order": "ferromagnetic", "kind_of_order_is_decided_in_this_method": false}, "notes_on_the_results": {"notes": ["Within 1.5 eV of the Fermi level the density of states, per eV and atom and averaged over about 0.1 eV, is highest (3.32) at +1.10 eV. It stays above half of that from +0.83 to +1.48 eV. Unaveraged, it is under 0.002, as in a gap or a very light band, from about −1.68 to −1.03 eV.", "The remaining notes are on the crystal's structure and ground state.", "The magnetic order is undecided, since the lowest states are too close to rank with confidence."]}, "run_times": {"this_property": ["Our DFT code, r²SCAN single point with density of states, 2 runs (16 atoms, 12×12×12 k-mesh for the density of states, spin-polarised): 1.8 min (6×6×6 k-mesh) and 3.8 min (10×10×10 k-mesh) on 16 vCPUs (Intel Xeon)."]}}